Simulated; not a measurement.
{"series": "MoF6* → MoF5* + F* on Mo₃Si(110)", "what_changes": "the layer that covers the face", "about": "These values are gathered from the members' own records, and the series may have further members that aren't given here. A pair of members is compared in the methods that have both. The methods disagree on it if two put it in opposite orders, each by more than any stated margin, and it's otherwise too close to tell if one is within that margin. Signs are counted likewise. A percentage is null where the mean size is within the margin. Agreement between methods doesn't show that they're right.", "quantities": [{"quantity": "the top above the free molecule, in eV", "methods_and_checks": ["Plane-wave PAW DFT. rev-vdW-DF2 made the structures and vibrations, from starts that learned potentials proposed, and r²SCAN+rVV10, optB88-vdW and RPBE are single points on those structures. optB88-vdW is close kin to rev-vdW-DF2, so their agreement shows little. RPBE has no dispersion, so it binds large fragments too weakly, to the slab and to each other. A star marks what is adsorbed. Energies are electronic, with no zero-point energy unless they say so. PET-MAD ran with D3 dispersion. A covered cell keeps its whole layer, and no barrier to getting through that is counted. Against 15 barriers of small molecules on Ru, Rh, Ir and NiAl, derived from measurements (three are those of functionals that match molecular beams, one of them RPBE), the mean absolute error was 0.41 eV (46% of the mean size) in rev-vdW-DF2, 0.50 (55%) in r²SCAN+rVV10, 0.35 (39%) in optB88-vdW and 0.16 (18%) in RPBE. On average rev-vdW-DF2 put the 7 from the gas 0.56 eV (77%) too low, the 5 splittings on the surface 0.29 eV (31%) too low and the 3 recombinations 0.28 eV (22%) too high. In rev-vdW-DF2, 29 differences between them of over 0.2 eV (0.87 on average) were 58% off, and 86% had the right sign. So rev-vdW-DF2 missed our pass mark (0.2 eV and 25%, with differences under 50% off and 85% right in sign). RPBE met it. Trends between faces are barely tested. No measured case had a halogen, a precursor or a large ligand, or was on Mo or a silicide. That check is of clean faces. Among spectators only two values were checked, water's binding among O on Ru and CO's barrier to burning among O on Rh (with 0.44 of a layer, against the measured 0.5), and the mean absolute error was 0.18 eV (20% of the mean size) in rev-vdW-DF2, 0.33 (37%) in r²SCAN+rVV10, 0.18 (21%) in optB88-vdW and 0.27 (30%) in RPBE. These are too few for a pass."], "members": [{"member": "none", "rev-vdW-DF2": -1.42, "r²SCAN+rVV10": -1.67, "optB88-vdW": -1.56, "RPBE": -0.22}, {"member": "N(CH3)2*, 4 in the cell, or 3.0 a nm²", "note": "Its own record lists doubts. ", "rev-vdW-DF2": -1.33, "r²SCAN+rVV10": -2.06, "optB88-vdW": -1.64, "RPBE": 0.15}, {"member": "I*, 7 in the cell, or 5.2 a nm²", "note": "Its own record lists doubts.", "rev-vdW-DF2": -1.21, "r²SCAN+rVV10": -1.76, "optB88-vdW": -1.46, "RPBE": -0.21}, {"member": "CH3*, 8 in the cell, or 5.9 a nm²", "note": "Its own record lists doubts. ", "r²SCAN+rVV10": -1.6, "optB88-vdW": -1.27, "RPBE": 1.21}, {"member": "Cl*, 10 in the cell, or 7.4 a nm²", "note": "Its own record lists doubts. ", "rev-vdW-DF2": -0.65, "r²SCAN+rVV10": -1.23, "optB88-vdW": -0.88, "RPBE": 0.44}, {"member": "Si*, 12 in the cell, or 8.9 a nm²", "note": "Its own record lists doubts.", "rev-vdW-DF2": -1.44, "r²SCAN+rVV10": -2.02, "optB88-vdW": -1.63, "RPBE": -0.82}, {"member": "F*, 20 in the cell, or 14.8 a nm²", "note": "Its own record lists doubts. ", "r²SCAN+rVV10": -0.68, "optB88-vdW": -0.34, "RPBE": 1.14}, {"member": "H*, 20 in the cell, or 14.8 a nm²", "note": "Its own record lists doubts.", "rev-vdW-DF2": -1.5, "r²SCAN+rVV10": -2.22, "optB88-vdW": -1.72, "RPBE": -0.71}, {"member": "Mo*, 24 in the cell, or 17.7 a nm²", "note": "On the lowest proposed path DFT found no saddle, and its start relaxed straight to the products. Its own record lists doubts.", "rev-vdW-DF2": -5.54, "r²SCAN+rVV10": -6.47, "optB88-vdW": -5.67, "RPBE": -4.04}]}]}